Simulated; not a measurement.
{"formula": "Ca4Ag2O", "space_group": "I4/mmm", "property": "plasma frequency and Fermi velocity", "method": {"name": "r²SCAN", "program": "The DFT code and BoltzTraP2 26.3.1", "known_error": "In our tests on 28 metals, its plasma frequencies missed the measured ones by 13% in the median and were mostly too high, most of all in the magnets Fe and FeSn, at 1.7 and 2.6 times the measured."}, "notes": ["BoltzTraP2 interpolated the bands from 278 irreducible k-points. The sums over the Fermi surface are at 300 K, without spin–orbit coupling. The plasma frequency is Drude's, unscreened. All electrons are taken to have one mean free path λ, which isn't calculated. Correlations that make electrons heavier are left out."], "structure": {"cell": {"a": 4.652, "c": 15.841}, "sites": [["Ca", "4c", 0, 0.5, 0], ["Ca", "4e", 0, 0, 0.1712], ["Ag", "4e", 0, 0, 0.3626], ["O", "2a", 0, 0, 0]], "relaxed_in": "r²SCAN", "starting_structure": "a calculated one from the Alexandria database"}, "values": {"plasma_frequency_eV": 3.08, "rms_fermi_velocity_1e5_m_per_s": 5.89, "resistivity_times_mean_free_path_1e-16_ohm_m2": 33.5, "lowest_plasma_frequency_eV": 1.3, "highest_plasma_frequency_eV": 3.66, "resistivity_times_mean_free_path_along_best_axis_1e-16_ohm_m2": 24.7, "resistivity_times_mean_free_path_along_worst_axis_1e-16_ohm_m2": 116}, "ground_state": {"method": "r²SCAN", "program": "dft", "energy_above_hull_meV_per_atom": 97, "magnetic_order": "none"}, "notes_on_the_results": {"notes": ["The plasma frequency is 3.66 eV in the ab plane and 1.30 along c, with a root mean square of 3.08. On their own k-mesh, these sums have 0.26 states per eV and atom at the Fermi level.", "The resistivity times λ is 24.7 × 10⁻¹⁶ Ω m² in the ab plane and 116 along c, with a harmonic mean of 33.5."]}, "run_times": {"this_property": ["r²SCAN single point with band energies, 2 runs (7 atoms, 288 k-points): 18 s (bands at 48 k-points) and 19 s (bands at 117 k-points) on 4 vCPUs (Intel Xeon).", "r²SCAN single point with band energies, 3 runs (7 atoms, 288 k-points): from 7 s (bands at 278 k-points) to 12 s (bands at 320 k-points) on 16 vCPUs (Intel Xeon), summing to 30 s.", "BoltzTraP2, band interpolation and Boltzmann transport, 3 runs (7 atoms, 5 bands): from 6 s (48 irreducible k-points) to 6 s (278 irreducible k-points) on 4 vCPUs (AMD EPYC), summing to 18 s.", "Together these used 12 vCPU-minutes."]}}